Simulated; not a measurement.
{"material": "amorphous Ta₀.₈Sc₀.₂O₂.₃ on GaN", "family": "amorphous insulators on GaN and silicon carbide", "design": {"channel": "GaN", "host": "Ta", "guest": "Sc", "share": 0.2, "nitrogen": 0}, "what": "one cell of amorphous Ta₀.₈Sc₀.₂O₂.₃", "formula": "Sc6Ta24O69", "method": "Quenched from the melt with the learned potential PET-MAD, which also gave the vibrations, and relaxed with its cell in r²SCAN (our DFT code). The gap with vibrations is from one snapshot, so its difference from the gap at rest is noisy. A gap is at Γ. It passes over one filled level for every 20 anions, and up to as many empty ones that are spread over fewer than ten atoms. The optical permittivity is from r²SCAN in VASP.", "check_against_measurements": {"summary": "Barriers for holes were compared with 18 photoemission values from three groups, mostly of simple oxides on GaN. A change of insulator within one group's values was 0.63 eV off, against 1.03 eV for predicting no change, but among the metal oxides alone it was hardly better than predicting no change. Barriers for electrons failed the same check (1.6 eV off, no better than no change), and oxynitrides, the interface's own dipole and the other properties are unchecked.", "properties": {"barrier for holes": {"bar": "missed, with an error in a change of 0.63 eV, where 0.5 was allowed and predicting no change gives 1.03", "least_change_taken_as_resolved": "0.65 eV"}}, "failed": {"barrier for electrons": "an error in a change of 1.63 eV, against a bar of 0.50 and 1.60 for predicting no change"}}, "known_limit": "Against 12 measured cases on GaN and SiC, ten of this method's conduction edges were within about 0.8 eV, as often high as low. MgO's was about 3 eV too low, and that of an oxide of Al and Ti 1.5 eV too high. So a change in the barrier for electrons between insulators was no better than predicting none.", "caveats": ["By our own rule, a cell is partly crystallised if its cations' strongest Bragg peak is over half a perfect crystal's. Glassy ones have 0.15 to 0.4 of it, and some lie between.", "The hybrid's gaps of these glasses can miss those of real films by about 2 eV either way. Silica's is 9.9 eV against a measured 8.9 (Afanas'ev and Stesmans, 2000), and MgO's barriers on GaN are 2.3 eV for holes and 0.1 for electrons, against a measured 1.2 and 2.8 (Supardan and colleagues, 2019)."], "quench_ps": 14.1, "partly_crystallised": false, "density_g_cm3": 6.981, "optical_permittivity_zz": 4.289, "gap_ev": {"r2scan": 3.772, "hse06": 4.836, "dielectric_dependent_pbe0": 5.449, "dielectric_dependent_pbe0_with_vibrations": 5.181}, "cations": {"Sc": {"anions_around": 6.167, "median_bond_angstrom": 2.112}, "Ta": {"anions_around": 5.792, "median_bond_angstrom": 1.965}}, "largest_force_left_ev_angstrom": 0.057, "structure_from_learned_potential": {"lattice_angstrom": [[11.111, 0.0, 0.0], [0.0, 11.111, 0.0], [0.0, 0.0, 11.111]], "sites_fractional": [["O", 0.3788, 0.0591, 0.4872], ["O", 0.2732, 0.2954, 0.5245], ["O", 0.9833, 0.4244, 0.105], ["Sc", 0.0051, 0.1792, 0.7677], ["Sc", 0.8577, 0.4244, 0.275], ["O", 0.1967, 0.994, 0.3064], ["Ta", 0.5588, 0.3285, 0.6881], ["Ta", 0.1455, 0.9441, 0.4557], ["O", 0.0533, 0.6488, 0.0132], ["O", 0.7761, 0.8336, 0.7749], ["Ta", 0.8166, 0.9396, 0.9059], ["O", 0.1, 0.5566, 0.8114], ["O", 0.4009, 0.5788, 0.7179], ["Ta", 0.4454, 0.8333, 0.4541], ["O", 0.1165, 0.2672, 0.3215], ["O", 0.8266, 0.0325, 0.0616], ["O", 0.5017, 0.761, 0.1169], ["O", 0.9849, 0.7579, 0.7031], ["O", 0.4358, 0.2145, 0.6638], ["O", 0.2236, 0.9568, 0.6361], ["Ta", 0.5153, 0.0738, 0.3672], ["Ta", 0.8821, 0.3661, 0.6046], ["O", 0.1965, 0.1725, 0.7578], ["O", 0.9248, 0.1796, 0.5888], ["O", 0.6174, 0.1791, 0.0529], ["O", 0.6739, 0.0753, 0.2847], ["O", 0.9816, 0.0138, 0.4039], ["O", 0.2183, 0.8322, 0.8938], ["Ta", 0.8245, 0.6913, 0.6966], ["O", 0.1366, 0.1159, 0.5132], ["Ta", 0.2365, 0.2765, 0.9133], ["O", 0.1972, 0.5335, 0.5441], ["Sc", 0.611, 0.3667, 0.0499], ["O", 0.5393, 0.2431, 0.4073], ["Sc", 0.1604, 0.5393, 0.1175], ["Ta", 0.6604, 0.698, 0.1034], ["Ta", 0.528, 0.6011, 0.8288], ["O", 0.4153, 0.976, 0.0385], ["O", 0.6955, 0.7412, 0.2671], ["Ta", 0.7611, 0.1481, 0.1641], ["O", 0.444, 0.7572, 0.8685], ["O", 0.7169, 0.3211, 0.6317], ["Ta", 0.88, 0.5053, 0.9869], ["Ta", 0.2355, 0.5435, 0.7048], ["Ta", 0.0752, 0.7262, 0.8425], ["Ta", 0.1783, 0.4032, 0.4219], ["O", 0.8614, 0.3164, 0.416], ["O", 0.6456, 0.9779, 0.9118], ["O", 0.436, 0.8187, 0.6281], ["O", 0.7472, 0.7975, 0.0165], ["O", 0.5775, 0.9456, 0.4682], ["O", 0.9224, 0.1853, 0.2302], ["O", 0.535, 0.424, 0.8306], ["O", 0.7913, 0.5694, 0.1171], ["O", 0.2383, 0.8642, 0.1219], ["O", 0.9407, 0.7896, 0.2327], ["Ta", 0.5035, 0.402, 0.3705], ["Sc", 0.0603, 0.8116, 0.1051], ["O", 0.4178, 0.1416, 0.2369], ["O", 0.8773, 0.6174, 0.8568], ["Ta", 0.5232, 0.0919, 0.9157], ["O", 0.7685, 0.3974, 0.945], ["O", 0.2655, 0.3973, 0.7982], ["O", 0.9778, 0.851, 0.9372], ["O", 0.2773, 0.8231, 0.446], ["O", 0.9415, 0.3454, 0.7582], ["O", 0.8642, 0.594, 0.3618], ["O", 0.5978, 0.1943, 0.8099], ["O", 0.3362, 0.4426, 0.3531], ["O", 0.5873, 0.5767, 0.9934], ["O", 0.5239, 0.6848, 0.4257], ["O", 0.409, 0.0035, 0.8024], ["O", 0.6623, 0.4891, 0.3793], ["O", 0.7599, 0.7373, 0.54], ["O", 0.6577, 0.6271, 0.7362], ["O", 0.3883, 0.2123, 0.9452], ["O", 0.3006, 0.6317, 0.0397], ["Ta", 0.6971, 0.6539, 0.4086], ["Ta", 0.3119, 0.0262, 0.172], ["O", 0.5073, 0.4234, 0.5561], ["O", 0.0731, 0.5036, 0.3173], ["O", 0.8656, 0.5356, 0.6132], ["O", 0.8865, 0.0594, 0.8189], ["Ta", 0.9884, 0.181, 0.4255], ["O", 0.2135, 0.3717, 0.0574], ["Ta", 0.3254, 0.8702, 0.7431], ["Ta", 0.0148, 0.685, 0.3378], ["O", 0.0474, 0.3569, 0.5275], ["Sc", 0.0724, 0.2494, 0.1286], ["O", 0.2013, 0.1257, 0.0977], ["O", 0.0678, 0.23, 0.9404], ["O", 0.524, 0.4105, 0.2027], ["O", 0.0506, 0.7931, 0.4601], ["Ta", 0.3597, 0.7857, 0.0255], ["O", 0.1435, 0.689, 0.2269], ["O", 0.7448, 0.3245, 0.172], ["O", 0.2155, 0.7182, 0.7154], ["Ta", 0.2902, 0.1512, 0.6065], ["O", 0.4339, 0.9266, 0.2973]]}, "structure_after_r2scan": {"lattice_angstrom": [[11.065, -0.039, -0.034], [-0.039, 11.201, 0.16], [-0.034, 0.16, 10.973]], "sites_fractional": [["O", 0.3777, 0.0608, 0.4911], ["O", 0.2714, 0.2926, 0.5223], ["O", 0.986, 0.4184, 0.1046], ["Sc", 0.0036, 0.1843, 0.7691], ["Sc", 0.8638, 0.4279, 0.2678], ["O", 0.1941, 0.9998, 0.3026], ["Ta", 0.5565, 0.3324, 0.6857], ["Ta", 0.1441, 0.9452, 0.4556], ["O", 0.0542, 0.6422, 0.017], ["O", 0.7788, 0.8417, 0.7682], ["Ta", 0.818, 0.9391, 0.9078], ["O", 0.0953, 0.552, 0.8122], ["O", 0.3978, 0.5776, 0.7226], ["Ta", 0.4471, 0.8348, 0.4572], ["O", 0.1137, 0.27, 0.3227], ["O", 0.825, 0.027, 0.0643], ["O", 0.506, 0.7545, 0.1244], ["O", 0.9866, 0.7608, 0.6966], ["O", 0.4303, 0.2209, 0.6658], ["O", 0.2193, 0.9539, 0.639], ["Ta", 0.5153, 0.0778, 0.3713], ["Ta", 0.8777, 0.3726, 0.6006], ["O", 0.1954, 0.1699, 0.7627], ["O", 0.9221, 0.1821, 0.591], ["O", 0.6212, 0.1751, 0.0485], ["O", 0.6744, 0.0799, 0.2907], ["O", 0.9774, 0.0147, 0.4091], ["O", 0.2158, 0.8268, 0.8995], ["Ta", 0.8225, 0.7017, 0.6927], ["O", 0.136, 0.1156, 0.5133], ["Ta", 0.2373, 0.2711, 0.9204], ["O", 0.198, 0.5355, 0.5406], ["Sc", 0.6128, 0.362, 0.0443], ["O", 0.5352, 0.2448, 0.4113], ["Sc", 0.1633, 0.534, 0.128], ["Ta", 0.6647, 0.6901, 0.1043], ["Ta", 0.5272, 0.6015, 0.8312], ["O", 0.4196, 0.975, 0.0387], ["O", 0.7018, 0.7396, 0.2662], ["Ta", 0.7617, 0.1458, 0.1631], ["O", 0.4421, 0.756, 0.8724], ["O", 0.7127, 0.3236, 0.6226], ["Ta", 0.8883, 0.5054, 0.9822], ["Ta", 0.2322, 0.5408, 0.7056], ["Ta", 0.0711, 0.7208, 0.8413], ["Ta", 0.1782, 0.4025, 0.4244], ["O", 0.8621, 0.3189, 0.4121], ["O", 0.6465, 0.9777, 0.9075], ["O", 0.4325, 0.8159, 0.6326], ["O", 0.7433, 0.7911, 0.009], ["O", 0.576, 0.9481, 0.4753], ["O", 0.9243, 0.1793, 0.2307], ["O", 0.5401, 0.4254, 0.8294], ["O", 0.8001, 0.5667, 0.1153], ["O", 0.2447, 0.8631, 0.1275], ["O", 0.9436, 0.7856, 0.2278], ["Ta", 0.4987, 0.4022, 0.3652], ["Sc", 0.0675, 0.806, 0.1022], ["O", 0.4186, 0.1435, 0.2354], ["O", 0.8837, 0.6264, 0.8547], ["Ta", 0.5244, 0.0906, 0.9109], ["O", 0.7698, 0.4061, 0.9396], ["O", 0.2613, 0.3941, 0.8], ["O", 0.9771, 0.8469, 0.9362], ["O", 0.2772, 0.8293, 0.4463], ["O", 0.9352, 0.3479, 0.7572], ["O", 0.8642, 0.5907, 0.3639], ["O", 0.6007, 0.1938, 0.8033], ["O", 0.3311, 0.4477, 0.3432], ["O", 0.5855, 0.5723, 0.9976], ["O", 0.527, 0.6898, 0.4293], ["O", 0.4062, 0.0049, 0.7978], ["O", 0.6539, 0.4915, 0.3718], ["O", 0.7645, 0.7464, 0.5321], ["O", 0.6559, 0.6373, 0.738], ["O", 0.395, 0.2132, 0.9442], ["O", 0.3028, 0.6296, 0.05], ["Ta", 0.6987, 0.6515, 0.4096], ["Ta", 0.3154, 0.0265, 0.1699], ["O", 0.5016, 0.4285, 0.5524], ["O", 0.0673, 0.5012, 0.3143], ["O", 0.8533, 0.5394, 0.6135], ["O", 0.8892, 0.0611, 0.8226], ["Ta", 0.985, 0.1806, 0.4282], ["O", 0.2162, 0.3709, 0.0588], ["Ta", 0.3233, 0.8671, 0.7482], ["Ta", 0.016, 0.6834, 0.3397], ["O", 0.0456, 0.3616, 0.5315], ["Sc", 0.0728, 0.2459, 0.1317], ["O", 0.2093, 0.13, 0.0862], ["O", 0.0641, 0.2336, 0.9424], ["O", 0.5224, 0.4003, 0.1967], ["O", 0.0505, 0.7944, 0.4583], ["Ta", 0.3635, 0.7816, 0.0333], ["O", 0.1476, 0.6875, 0.232], ["O", 0.7491, 0.3207, 0.1667], ["O", 0.2143, 0.7144, 0.7196], ["Ta", 0.2888, 0.1471, 0.6112], ["O", 0.4356, 0.9309, 0.2988]]}, "run_times": ["r²SCAN and HSE06 on the channel's crystal in our DFT code (4 atoms): 11 s on 16 vCPUs (Intel Xeon).", "melt, quench and vibrations of the glass with PET-MAD, 6 runs (99 atoms): 1,970 to 3,091 s each on 4 vCPUs (AMD EPYC).", "r²SCAN relaxation of the glass in our DFT code, 6 runs (99 atoms): 125 to 1,124 s each on 16 vCPUs (AMD EPYC, Intel Xeon).", "levels of the glass in our DFT code, once with HSE06 and twice with dielectric-dependent PBE0, 6 runs (99 atoms): 198 to 1,037 s each on 16 vCPUs (AMD EPYC, Intel Xeon).", "melt and quench of the insulator on the channel with PET-MAD, 10 runs (276 atoms): 581 to 1,950 s each on 16 vCPUs (AMD EPYC, Intel Xeon).", "r²SCAN relaxation of the stack in our DFT code, 10 runs (366 atoms): 359 to 1,039 s each on 16 vCPUs (AMD EPYC, Intel Xeon)."]}